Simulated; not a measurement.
{"formula": "LiAlO2", "space_group": "P4_12_12", "property": "sound speeds, the Debye temperature, and rough estimates of the thermal conductivity", "method": {"name": "Christoffel's equation for sound, starting from the crystal as relaxed in BEEF-vdW", "program": "VASP 6.6.1", "run_in": "BEEF-vdW", "by_quantity": ["Debye temperature, longitudinal speed of sound, transverse speed of sound: BEEF-vdW, from the elastic constants"], "in_general": "The elastic constants, from strained cells in the ground state's own method, give the speeds and the Debye temperature. Cahill's model gives the conductivity of a glass, and Slack's formula a rough one for the crystal, with no scattering calculated and the anharmonicity guessed from Poisson's ratio. In our test on 51 measured crystals, with r²SCAN's elastic constants, Slack's was typically off by a factor of 2.6, either way. The ground state's own program gives the stresses. Our own scripts fit the elastic constants to them, and apply the published formulas."}, "values": {"longitudinal_sound_speed_of_a_polycrystal_in_km/s": 8.19, "shear_sound_speed_of_a_polycrystal_in_km/s": 4.66, "Debye_mean_of_the_sound_speeds_in_km/s": 5.17, "highest_sound_speed_in_any_direction_in_km/s": 8.52, "lowest_sound_speed_in_any_direction_in_km/s": 3.99, "acoustic_impedance_of_a_polycrystal_in_MRayl": 20.8, "Debye_temperature_from_the_elastic_constants_in_K": 696, "least_lattice_thermal_conductivity_at_300_K_by_Cahill's_model_in_W/(m_K)": 1.47, "lattice_thermal_conductivity_at_300_K_by_Slack's_formula_in_W/(m_K)": 8.6}, "structure": {"cell": {"a": 5.235, "c": 6.299}, "sites": [["Li", "4a", 0.1855, 0.1855, 0], ["Al", "4a", 0.8237, 0.8237, 0], ["O", "8b", 0.1626, 0.7917, 0.9784]], "relaxed_in": "BEEF-vdW", "starting_structure": "a measured one from the Crystallography Open Database"}, "notes_on_the_results": {"notes": ["Sound, from the elastic constants by VASP's BEEF-vdW: in a polycrystal 8.19 km/s lengthwise and 4.66 in shear, from a bulk modulus of 96.6 GPa, a shear modulus of 55.2 GPa and a density of 2.54 g/cm³. Its acoustic impedance is 20.8 MRayl.", "The three waves' speeds in km/s are 7.61, 5.05 and 4.96 along a; 8.42, 4.96 and 4.96 along c. Over all directions they range from 3.99 to 8.52.", "Debye temperature: 696 K, from a mean speed of 5.17 km/s, which is over the single crystal's directions and weights the slowest waves most.", "Cahill's model gives 1.47 W/(m K) at 300 K for the conductivity that its lattice would have as a glass, which is roughly the least that it could have.", "Slack's formula gives 8.6 W/(m K) at 300 K, for 16 atoms in the primitive cell and a Grüneisen parameter of 1.55, which is only guessed from Poisson's ratio, 0.26. No scattering of phonons was calculated."]}, "run_times": {"this_calculation": ["The learned potential PET-OMat, finite-difference Hessian to precondition DFT's relaxation, 5 runs (16 atoms): 10 to 11 s each on 4 vCPUs (Intel Xeon), summing to 51 s.", "VASP, BEEF-vdW relaxation in a fixed cell for the elastic constants, 5 runs (16 atoms, 96 k-points): from 50 s to 1.9 min (both of those: 3 steps) on 32 vCPUs, summing to 7.4 min.", "Together these used 4.0 vCPU-hours."]}}